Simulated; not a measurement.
{"formula": "Sc11Nb3O24", "space_group": "P1", "property": "effective masses", "method": {"name": "r²SCAN without spin–orbit coupling or phonons, as the bare bands' conductivity masses, averaged over each edge's carriers at 300 K", "program": "The DFT code and BoltzTraP2 26.3.1"}, "notes": ["A carrier's mass is the harmonic mean over directions.", "The distance to the next band is the least at one k-point, among the states within 0.1 eV of the edge.", "A density-of-states mass gives the effective density of states at 300 K, and can lie under the conductivity mass where a band isn't parabolic.", "Values are capped at 50 mₑ. A heavier mass is only rough, and the interpolation's noise can make it far too light.", "Coordinates of k are in the reciprocal axes of the conventional cell.", "The remaining notes are on the crystal's structure and ground state.", "In a wide-gap oxide of Ti, V, Nb, Ta, Mo or W, the gap in r²SCAN is typically 0 to 15% below the measured edge of absorption, by our tests."], "caution": "Some of these results are doubtful; see the notes after them.", "structure": {"cell": {"a": 6.071, "b": 6.115, "c": 23.563, "alpha": 92.93, "beta": 92.93, "gamma": 99.26}, "sites": [["Sc", "1a", 0, 0, 0], ["Sc", "1a", 0.0055, 0.8263, 0.1546], ["Sc", "1a", 0.0232, 0.6618, 0.3032], ["Sc", "1a", 0.0427, 0.3941, 0.5692], ["Sc", "1a", 0.0479, 0.1536, 0.8674], ["Sc", "1a", 0.2276, 0.7498, 0.687], ["Sc", "1a", 0.234, 0.5146, 0.9823], ["Sc", "1a", 0.2733, 0.8998, 0.5533], ["Sc", "1a", 0.2733, 0.4138, 0.1175], ["Sc", "1a", 0.3013, 0.6387, 0.8267], ["Sc", "1a", 0.477, 0.0064, 0.9364], ["Sc", "1a", 0.4869, 0.7766, 0.2312], ["Sc", "1a", 0.5118, 0.5088, 0.4986], ["Sc", "1a", 0.5145, 0.1569, 0.8043], ["Sc", "1a", 0.5517, 0.6571, 0.3664], ["Sc", "1a", 0.7315, 0.2608, 0.1857], ["Sc", "1a", 0.7381, 0.0229, 0.4815], ["Sc", "1a", 0.7719, 0.4114, 0.0548], ["Sc", "1a", 0.8048, 0.1451, 0.326], ["Sc", "1a", 0.8108, 0.91, 0.6149], ["Sc", "1a", 0.9805, 0.5099, 0.4354], ["Sc", "1a", 0.9827, 0.2716, 0.7312], ["Nb", "1a", 0.2561, 0.2452, 0.2491], ["Nb", "1a", 0.2724, 0.0849, 0.404], ["Nb", "1a", 0.5113, 0.3189, 0.6517], ["Nb", "1a", 0.5437, 0.8928, 0.0755], ["Nb", "1a", 0.7535, 0.7491, 0.7492], ["Nb", "1a", 0.7675, 0.5817, 0.9041], ["O", "1a", 0.0245, 0.6197, 0.7584], ["O", "1a", 0.0499, 0.5076, 0.8791], ["O", "1a", 0.0536, 0.7042, 0.608], ["O", "1a", 0.0845, 0.3039, 0.0453], ["O", "1a", 0.1282, 0.1694, 0.172], ["O", "1a", 0.1532, 0.1177, 0.3217], ["O", "1a", 0.1628, 0.7614, 0.3865], ["O", "1a", 0.1593, 0.8335, 0.2342], ["O", "1a", 0.1938, 0.6028, 0.5061], ["O", "1a", 0.2252, 0.2024, 0.946], ["O", "1a", 0.2327, 0.407, 0.6796], ["O", "1a", 0.2357, 0.3003, 0.7982], ["O", "1a", 0.2945, 0.865, 0.0103], ["O", "1a", 0.2966, 0.9541, 0.8564], ["O", "1a", 0.3054, 0.7625, 0.1238], ["O", "1a", 0.3386, 0.536, 0.2941], ["O", "1a", 0.3734, 0.4078, 0.4135], ["O", "1a", 0.388, 0.0683, 0.4811], ["O", "1a", 0.4028, 0.0089, 0.6422], ["O", "1a", 0.4027, 0.3687, 0.5769], ["O", "1a", 0.4438, 0.8414, 0.7572], ["O", "1a", 0.4663, 0.6496, 0.9218], ["O", "1a", 0.4731, 0.4564, 0.1962], ["O", "1a", 0.4883, 0.555, 0.0481], ["O", "1a", 0.5304, 0.1952, 0.1043], ["O", "1a", 0.5327, 0.1291, 0.2585], ["O", "1a", 0.5559, 0.0115, 0.3788], ["O", "1a", 0.5919, 0.8156, 0.5481], ["O", "1a", 0.6299, 0.6677, 0.6707], ["O", "1a", 0.6456, 0.3273, 0.7331], ["O", "1a", 0.6525, 0.6142, 0.822], ["O", "1a", 0.6539, 0.2591, 0.8876], ["O", "1a", 0.6823, 0.0989, 0.0081], ["O", "1a", 0.6976, 0.9175, 0.1693], ["O", "1a", 0.7291, 0.71, 0.446], ["O", "1a", 0.7413, 0.8057, 0.296], ["O", "1a", 0.791, 0.3635, 0.505], ["O", "1a", 0.8019, 0.4606, 0.3561], ["O", "1a", 0.8102, 0.2613, 0.632], ["O", "1a", 0.8316, 0.0376, 0.7946], ["O", "1a", 0.852, 0.8461, 0.0719], ["O", "1a", 0.8632, 0.9067, 0.9145], ["O", "1a", 0.8897, 0.568, 0.9808], ["O", "1a", 0.9134, 0.488, 0.1365], ["O", "1a", 0.9455, 0.3479, 0.2563], ["O", "1a", 0.9725, 0.1528, 0.421], ["O", "1a", 0.9734, 0.9499, 0.6994], ["O", "1a", 0.998, 0.0534, 0.5482]], "relaxed_in": "r²SCAN", "starting_structure": "a calculated one from the Materials Project"}, "values": {"electron_mass_mₑ": 13, "electron_masses_by_direction_mₑ": {"along a": 5.7, "at 4° from the normal to the ac plane": 22, "normal to the ab plane": "over 50"}, "electron_density_of_states_mass_mₑ": 7.2, "effective_density_of_conduction_states_at_300_K_per_cm3": 4.9e+20, "conduction_bottom_at": "zone-boundary point k = (0, 0, 0.5)", "distance_to_the_next_conduction_band_eV": 0.04, "hole_mass_mₑ": 12, "hole_masses_by_direction_mₑ": {"along [110]": 4.4, "along [1−10]": 34, "normal to the ab plane": "over 50"}, "hole_density_of_states_mass_mₑ": 8.3, "effective_density_of_valence_states_at_300_K_per_cm3": 6e+20, "valence_top_at": "zone-boundary point k = (−0.5, 0.5, 0.5)", "distance_to_the_next_valence_band_eV": 0.03}, "ground_state": {"method": "r²SCAN", "program": "dft", "energy_above_hull_meV_per_atom": 12, "magnetic_order": "none"}, "notes_on_the_results": {"notes": ["Electrons, whose edge lies at the zone-boundary point k = (0, 0, 0.5): 5.67 mₑ along a, 21.7 at 4° from the normal to the ac plane and over 100000 normal to the ab plane, with a harmonic mean of 13.5. Their density-of-states mass, with all bands and valleys, is 7.21 mₑ. At the edge's own wavevector, the next band lies 0.14 eV higher. Among the states within 0.1 eV of the edge, that vertical distance falls to about 0.04 eV.", "Holes, whose edge lies at the zone-boundary point k = (−0.5, 0.5, 0.5): 4.41 mₑ along [110], 33.7 along [1−10] and 640 normal to the ab plane, with a harmonic mean of 11.6. Their density-of-states mass, with all bands and valleys, is 8.30 mₑ. At the edge's own wavevector, the next band lies 0.11 eV lower. Among the states within 0.1 eV of the edge, that vertical distance falls to about 0.03 eV.", "HSE06 puts the conduction bottom at zone-boundary point k = (0, 0.5, 0), so the electrons' masses may differ from these."], "on_the_method": {"known_error": "We have no test on bands as narrow as its electrons' and holes', whose masses depend strongly on the functional, and whose real carriers often hop as small polarons."}}, "run_times": {"this_property": ["r²SCAN single point with band energies, 8 runs (76 atoms, 16 k-points): from 31 s (bands at 1 k-point) to 6.5 min (bands at 160 k-points) on 16 vCPUs (AMD EPYC), summing to 30 min.", "BoltzTraP2, band interpolation and Boltzmann transport (76 atoms, 19 bands, 249 irreducible k-points): 5 s on 4 vCPUs (AMD EPYC).", "Together these used 8.1 vCPU-hours."]}}